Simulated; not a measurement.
{"formula": "Ge5Te4Se", "space_group": "I4/mmm", "property": "surface energy and work function", "of": {"face": "(1 1 10)", "terminations": ["Ge4.5Te4Se (out of Ge5Te4Se), with Ge5Te4Se at 2.07 Å beneath it as cut", "0.5 Ge (out of Ge5Te4Se), with Ge5Te4Se at 1.98 Å beneath it as cut"]}, "method": {"name": "r²SCAN+rVV10 on a slab", "program": "dft", "known_error": "In our r²SCAN tests, work functions were 0.2 eV too low on average and up to 0.7 (37 faces of 16 crystals), and five elements' mean surface energies within 21% of measurement; compounds' are untested."}, "notes": ["The surface stress is rough: in our test on one face of a metal, it went from 0.8 to 1.9 N/m with the mesh and the thickness.", "The cut shares one plane's atoms unevenly between the two sides, and a face that ends in a whole plane can have very different values.", "The cut breaks 14.3 Ge–Te (2.92 to 3.03 Å) and 2.9 Ge–Se (2.80 to 2.94 Å) bonds per nm², for the two new faces together.", "The slab's two sides differ, so its energy and stress are their means, and any pair of numbers is in the order of the terminations.", "The slab is bare and stoichiometric. A learned potential (PET-OMat) chose its cut and starting positions, from which r²SCAN+rVV10 relaxed it, with its middle held. A reconstruction may have been missed, and no other thickness was tried.", "The values leave out spin–orbit coupling."], "caution": "Some of these results are doubtful; see the notes after them.", "structure": {"cell": {"a": 4.158, "c": 29.33}, "sites": [["Ge", "2a", 0, 0, 0], ["Ge", "4e", 0, 0, 0.2013], ["Ge", "4e", 0, 0, 0.4046], ["Te", "4e", 0, 0, 0.0994], ["Te", "4e", 0, 0, 0.3012], ["Se", "2b", 0, 0, 0.5]], "relaxed_in": "r²SCAN+rVV10", "starting_structure": "a calculated one from the Materials Project", "slab": {"atoms": 100, "thickness_A": 10.4, "surface_cell": {"a": 11.76, "b": 20.77, "gamma": 90.0}}}, "values": {"mean_surface_energy_J_per_m2": 0.47, "work_function_eV": [4.71, 4.6], "mean_tensile_surface_stress_averaged_over_directions_N_per_m": 0.1, "outer_atoms_move_out_from_slab_middle_A": [{"Ge": {"least": -0.32, "greatest": -0.13}, "Te": {"least": 0.0, "greatest": 0.16}, "Se": -0.26}, {"Ge": -0.87}]}, "ground_state": {"method": "r²SCAN+rVV10", "program": "dft", "energy_above_hull_meV_per_atom": 70, "magnetic_order": "none"}, "notes_on_the_results": {"notes": ["Relaxing moves Ge atoms by up to 1.4 Å, so the values are of a face that has rearranged, and may no longer end as it was cut.", "Relaxed in a learned potential, the crystal itself gains a little by distorting, which may have lowered this surface energy by up to 0.04 J/m².", "Another cut of this face gives 0.51 J/m², as the mean of its two sides.", "The remaining notes are on the crystal's structure and ground state.", "In r²SCAN+rVV10, a gap as narrow as this crystal's is often half the real one, or less."]}, "run_times": {"this_property": ["The learned potential PET-OMat, first guess at the structure, which DFT may not use (10 atoms): 10 s on 4 vCPUs (AMD EPYC).", "The learned potential PET-OMat, screening and relaxations of candidate slabs, 4 runs (at most 128 atoms): from 40 s (1 face) to 5.2 min (14 faces) on 16 vCPUs (AMD EPYC), summing to 9.7 min.", "r²SCAN+rVV10 relaxation in a fixed cell, 7 runs (cell with vacuum): from 93 s (50 atoms, 14 k-points, 6 steps) to 6.9 min (100 atoms, 8 k-points, 5 steps) on 16 vCPUs, summing to 21 min.", "r²SCAN+rVV10 single point, 12 runs: from 36 s (10 atoms, 1,250 k-points) to 7.1 min (100 atoms, 15 k-points, cell with vacuum) on 16 vCPUs (AMD EPYC), summing to 29 min.", "r²SCAN+rVV10 single point with band energies, 6 runs (cell with vacuum): from 2.2 min (40 atoms, 39 k-points, bands at 14 k-points) to 9.5 min (100 atoms, 15 k-points, bands at 10 k-points) on 16 vCPUs (AMD EPYC), summing to 27 min.", "Together these used 23 vCPU-hours.", "These runs were for 7 cuts of its faces together."]}}